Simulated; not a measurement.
{"formula": "HfZrBi", "space_group": "Pnma", "property": "relaxed structure and formation energy", "method": {"name": "r²SCAN", "program": "dft", "known_error": "On compounds other than oxides and halides in our tests, it missed measured formation enthalpies by 0.06 eV per atom and volumes by 1.6% on average. Its competing phases and elements may have used any of our builds. Put on one zero, their energies agreed within 0.13 meV per atom in nine of ten, but about one magnetic run in fifty ended in another state."}, "notes": ["The values with spin–orbit coupling rest on a further run, with no atom moved. All the others leave it out. In our tests on four compounds of Pb, formation energies lay 0.12 eV per atom below measured enthalpies on average without the coupling, and 0.03 below with it.", "The hull is built from a list of measured and predicted phases of these elements, in the same method. Most of those were relaxed by a learned potential and then loosely by DFT, which in a few left the potential's cell as it was.", "In our tests the cohesive energies of 22 transition metals missed by 0.4 eV per atom on average, and a compound carries its elements' errors in proportion.", "Without spin–orbit coupling, which lowers free atoms of Tl, Pb, Bi and Po, the cohesive energy is too high.", "The states at the Fermi level are averaged over about 0.1 eV.", "The formation energy is relative to hcp Hf, ω-Zr (lower in r²SCAN than its usual form) and rhombohedral Bi.", "Our list of phases has no other structure of this formula, so none was compared."], "values": {"formation_energy_eV_per_atom": -0.3, "energy_above_hull_meV_per_atom": 30, "cohesive_energy_eV_per_atom": 5.08, "band_gap_eV": 0.0, "states_at_fermi_level_per_eV_per_atom": 0.57, "unenhanced_sommerfeld_coefficient_mJ_per_K2_per_mol_of_atoms": 1.34, "density_g_per_cm3": 11.27, "volume_Å3_per_atom": 23.51, "magnetic_order": "none", "formation_energy_with_spin_orbit_eV_per_atom": -0.27, "band_gap_with_spin_orbit_eV": 0.0, "states_at_fermi_level_with_spin_orbit_per_eV_per_atom": 0.57, "dimensions_of_bonding": 3, "is_polar": false, "nearest_neighbours_Å": {"Hf–Bi": 2.96, "Zr–Bi": 3.06}, "neighbours": {"Hf": "4 Bi (2 at 2.96, 1 at 3.03 and 1 at 3.12 Å), 2 Hf at 3.04 Å and 5 Zr (2 at 3.22, 2 at 3.27 and 1 at 3.54 Å)", "Zr": "5 Bi (2 at 3.06, 2 at 3.07 and 1 at 3.16 Å) and 5 Hf (2 at 3.22, 2 at 3.27 and 1 at 3.54 Å)", "Bi": "4 Hf (2 at 2.96, 1 at 3.03 and 1 at 3.12 Å) and 5 Zr (2 at 3.06, 2 at 3.07 and 1 at 3.16 Å)"}, "shortest_distances_of_other_pairs_Å": {"Zr–Zr": 3.85, "Bi–Bi": 3.96}, "lowest_mixture_of_other_formulas": [{"formula": "Zr10Bi7", "space_group": "P-31m", "share_of_atoms": 0.405, "formation_energy_eV_per_atom": -0.463, "structure_is_by_analogy": true}, {"formula": "Hf2ZrBi", "space_group": "Cmcm", "share_of_atoms": 0.381, "formation_energy_eV_per_atom": -0.256, "structure_is_by_analogy": true}, {"formula": "Hf2Bi", "space_group": "C2/m", "share_of_atoms": 0.214, "formation_energy_eV_per_atom": -0.212, "structure_is_from": "the Materials Project"}], "energy_above_that_mixture_meV_per_atom": 30}, "structure": {"cell": {"a": 7.501, "b": 3.961, "c": 9.494}, "sites": [["Hf", "4c", 0.122, 0.25, 0.0744], ["Zr", "4c", 0.0814, 0.25, 0.7032], ["Bi", "4c", 0.2088, 0.25, 0.3857]], "relaxed_in": "r²SCAN", "before_relaxation": {"source": "a calculated one from the Alexandria database", "space_group": "Pnma", "cell": {"a": 7.496, "b": 3.97, "c": 9.595}, "sites": [["Hf", "4c", 0.1191, 0.25, 0.0775], ["Zr", "4c", 0.0873, 0.25, 0.7128], ["Bi", "4c", 0.1979, 0.25, 0.3926]]}}, "notes_on_the_results": {"notes": ["DFT reaches this structure both by itself and after a learned potential has taken the relaxation's first steps. No distortion of lower symmetry was looked for, except any that an order of spins or orbitals brings, so the crystal may be unstable against one.", "No lower state came from starting with parallel or opposed spins."]}, "run_times": {"relaxation_and_ground_state": ["The learned potential PET-MAD, first guess at the structure, which DFT may not use (12 atoms): 13 s on 4 vCPUs (AMD EPYC).", "r²SCAN single point, 10 runs (12 atoms): from 16 s (120 k-points, light settings) to 62 s (120 k-points, spin-polarised, light settings) on 4 vCPUs (Intel Xeon), summing to 4.9 min.", "r²SCAN single point, 4 runs: from 17 s (12 atoms, 320 k-points) to 43 s (24 atoms, 64 k-points, spin-polarised, light settings) on 16 vCPUs, summing to 94 s.", "r²SCAN relaxation (12 atoms, 144 k-points, 8 steps): 31 s on 16 vCPUs (Intel Xeon).", "r²SCAN relaxation (12 atoms, 60 k-points, 5 steps): 22 s on 4 vCPUs (Intel Xeon).", "r²SCAN single point with band energies (12 atoms, 168 k-points, bands at 158 k-points): 29 s on 16 vCPUs (Intel Xeon).", "r²SCAN single point with density of states (12 atoms, 72 k-points, 576-point k-mesh for the density of states): 25 s on 16 vCPUs (Intel Xeon).", "r²SCAN+SOC single point with density of states (12 atoms, 72 k-points, 576-point k-mesh for the density of states): 65 s on 16 vCPUs (Intel Xeon).", "Together these used 87 vCPU-minutes."]}}